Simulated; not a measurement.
{"formula": "Sr2In3Ge", "space_group": "Pmm2", "property": "plasma frequency and Fermi velocity", "method": {"name": "r²SCAN", "program": "The DFT code and BoltzTraP2 26.3.1", "known_error": "In our tests on 28 metals, its plasma frequencies missed the measured ones by 13% in the median and were mostly too high, most of all in the magnets Fe and FeSn, at 1.7 and 2.6 times the measured."}, "notes": ["BoltzTraP2 interpolated the bands from 195 irreducible k-points. The sums over the Fermi surface are at 300 K, without spin–orbit coupling. The plasma frequency is Drude's, unscreened. All electrons are taken to have one mean free path λ, which isn't calculated. Correlations that make electrons heavier are left out."], "values": {"plasma_frequency_eV": 3.27, "rms_fermi_velocity_1e5_m_per_s": 5.92, "resistivity_times_mean_free_path_1e-16_ohm_m2": 28.6, "lowest_plasma_frequency_eV": 2.77, "highest_plasma_frequency_eV": 3.56, "resistivity_times_mean_free_path_along_best_axis_1e-16_ohm_m2": 25.1, "resistivity_times_mean_free_path_along_worst_axis_1e-16_ohm_m2": 37.1}, "structure": {"cell": {"a": 4.824, "b": 4.72, "c": 8.067}, "sites": [["Sr", "1a", 0, 0, 0], ["Sr", "1b", 0, 0.5, 0.4805], ["In", "1c", 0.5, 0, 0.3202], ["In", "1c", 0.5, 0, 0.6618], ["In", "1d", 0.5, 0.5, 0.8313], ["Ge", "1d", 0.5, 0.5, 0.1585]], "relaxed_in": "r²SCAN", "starting_structure": "a calculated one from the Alexandria database"}, "ground_state": {"method": "r²SCAN", "program": "dft", "energy_above_hull_meV_per_atom": 73, "magnetic_order": "none"}, "notes_on_the_results": {"notes": ["The plasma frequency is 3.56 eV along b, 3.42 along a and 2.77 along c, with a root mean square of 3.27. On their own k-mesh, these sums have 0.36 states per eV and atom at the Fermi level.", "The resistivity times λ is 25.1 × 10⁻¹⁶ Ω m² along b, 26.3 along a and 37.1 along c, with a harmonic mean of 28.6."]}, "run_times": {"this_property": ["r²SCAN single point with band energies (6 atoms, 240 k-points, bands at 80 k-points): 45 s on 4 vCPUs (Intel Xeon).", "r²SCAN single point with band energies, 2 runs (6 atoms, 240 k-points): 13 s (bands at 195 k-points) and 20 s (bands at 320 k-points) on 16 vCPUs (Intel Xeon).", "BoltzTraP2, band interpolation and Boltzmann transport, 2 runs (6 atoms): 4 s (3 bands, 80 irreducible k-points) and 4 s (4 bands, 195 irreducible k-points) on 4 vCPUs (AMD EPYC).", "Together these used 12 vCPU-minutes."]}}